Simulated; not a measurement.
{"formula": "C6H6N6O3", "space_group": "P2_1/m", "property": "electric field gradients and quadrupole couplings", "method": {"name": "r²SCAN+rVV10", "program": "dft", "known_error": "In our tests on 74 crystals, 83 quadrupole couplings of various elements lay typically 10% from the measured ones, and within 25% four times in five, though small ones can be far off."}, "notes": ["The gradients are for atoms at rest. Vzz is the tensor's principal value of largest size. A coupling is the size of eQVzz/h, for the isotope's tabulated quadrupole moment Q (Stone, IAEA, INDC(NDS)-0833, 2021). A site's number counts its element's sites in the structure's order.", "Our tests had no ²H, and no ¹⁴N in a molecule. Where water or a CH₃, NH₃ or NH₄ group turns, a measured coupling is an average, and can be far smaller.", "The remaining notes are on the crystal's structure and ground state.", "In a crystal of molecules, the gap in r²SCAN+rVV10 was typically 35 to 45% narrower than by G₀W₀ in our tests."], "caution": "Some of these results are doubtful; see the notes after them.", "structure": {"cell": {"a": 6.769, "b": 5.92, "c": 10.765, "beta": 105.53}, "sites": [["C", "2e", 0.0469, 0.25, 0.2031], ["C", "2e", 0.1762, 0.25, 0.5462], ["C", "2e", 0.3571, 0.25, 0.6528], ["C", "2e", 0.5731, 0.25, 0.6485], ["C", "2e", 0.6599, 0.25, 0.066], ["C", "2e", 0.8845, 0.25, 0.0873], ["H", "2e", 0.5838, 0.25, 0.9633], ["H", "2e", 0.6764, 0.25, 0.7454], ["H", "4f", 0.3868, 0.6018, 0.8888], ["H", "4f", 0.3951, 0.6014, 0.4029], ["O", "2e", 0.0869, 0.25, 0.721], ["O", "2e", 0.1803, 0.25, 0.0483], ["O", "2e", 0.8464, 0.25, 0.3421], ["N", "2e", 0.0119, 0.25, 0.5899], ["N", "2e", 0.0244, 0.25, 0.3314], ["N", "2e", 0.1921, 0.25, 0.4221], ["N", "2e", 0.2251, 0.25, 0.1783], ["N", "2e", 0.3, 0.25, 0.7586], ["N", "2e", 0.9707, 0.25, 0.9924]], "relaxed_in": "r²SCAN+rVV10", "starting_structure": "a measured one from the Crystallography Open Database"}, "values": {"sites": {"C1": {"Vzz_1e21_V_per_m2": -1.53, "asymmetry": 0.9}, "C2": {"Vzz_1e21_V_per_m2": -1.34, "asymmetry": 0.56}, "C3": {"Vzz_1e21_V_per_m2": 2.74, "asymmetry": 0.54}, "C4": {"Vzz_1e21_V_per_m2": 1.44, "asymmetry": 0.18}, "C5": {"Vzz_1e21_V_per_m2": 1.75, "asymmetry": 0.21}, "C6": {"Vzz_1e21_V_per_m2": 2.6, "asymmetry": 0.77}, "H1": {"Vzz_1e21_V_per_m2": 2.77, "asymmetry": 0.03, "isotope": "2H", "quadrupole_coupling_size_MHz": 0.191, "highest_NQR_line_MHz": 0.145}, "H2": {"Vzz_1e21_V_per_m2": 2.78, "asymmetry": 0.04, "isotope": "2H", "quadrupole_coupling_size_MHz": 0.192, "highest_NQR_line_MHz": 0.146}, "H3": {"Vzz_1e21_V_per_m2": 2.76, "asymmetry": 0.05, "isotope": "2H", "quadrupole_coupling_size_MHz": 0.191, "highest_NQR_line_MHz": 0.145}, "H4": {"Vzz_1e21_V_per_m2": 2.77, "asymmetry": 0.04, "isotope": "2H", "quadrupole_coupling_size_MHz": 0.192, "highest_NQR_line_MHz": 0.146}, "O1": {"Vzz_1e21_V_per_m2": 19.6, "asymmetry": 0.45, "isotope": "17O", "quadrupole_coupling_size_MHz": 12.1, "highest_NQR_line_MHz": 3.5}, "O2": {"Vzz_1e21_V_per_m2": 19.4, "asymmetry": 0.4, "isotope": "17O", "quadrupole_coupling_size_MHz": 12.0, "highest_NQR_line_MHz": 3.5}, "O3": {"Vzz_1e21_V_per_m2": -22.8, "asymmetry": 0.8, "isotope": "17O", "quadrupole_coupling_size_MHz": 14.1, "highest_NQR_line_MHz": 3.86}, "N1": {"Vzz_1e21_V_per_m2": -10.4, "asymmetry": 0.84, "Vzz_axis": "at 28° to its shortest bond (to C)", "isotope": "14N", "quadrupole_coupling_size_MHz": 5.15, "highest_NQR_line_MHz": 4.95}, "N2": {"Vzz_1e21_V_per_m2": 2.35, "asymmetry": 0.64, "Vzz_axis": "at 12° to its shortest bond (to O)", "isotope": "14N", "quadrupole_coupling_size_MHz": 1.16, "highest_NQR_line_MHz": 1.05}, "N3": {"Vzz_1e21_V_per_m2": -8.78, "asymmetry": 0.81, "Vzz_axis": "at 68° to its shortest bond (to N)", "isotope": "14N", "quadrupole_coupling_size_MHz": 4.34, "highest_NQR_line_MHz": 4.14}, "N4": {"Vzz_1e21_V_per_m2": -11.0, "asymmetry": 0.62, "Vzz_axis": "at 29° to its shortest bond (to C)", "isotope": "14N", "quadrupole_coupling_size_MHz": 5.46, "highest_NQR_line_MHz": 4.94}, "N5": {"Vzz_1e21_V_per_m2": -10.7, "asymmetry": 0.91, "Vzz_axis": "at 27° to its shortest bond (to C)", "isotope": "14N", "quadrupole_coupling_size_MHz": 5.28, "highest_NQR_line_MHz": 5.17}, "N6": {"Vzz_1e21_V_per_m2": -10.7, "asymmetry": 0.94, "Vzz_axis": "along c", "isotope": "14N", "quadrupole_coupling_size_MHz": 5.31, "highest_NQR_line_MHz": 5.22}}}, "ground_state": {"method": "r²SCAN+rVV10", "program": "dft", "energy_above_hull_meV_per_atom": 592, "magnetic_order": "none"}, "notes_on_the_results": {"notes": ["By Löwdin's projections, N4's p orbital along the axis of Vzz holds 1.51 electrons, and the two across it 1.02 each on average; N5's p orbital along the axis of Vzz holds 1.51 electrons, and the two across it 1.04 each on average; N6's p orbital along the axis of Vzz holds 1.51 electrons, and the two across it 1.03 each on average. These counts move charge from anions to cations, so they compare only between sites with like neighbours, and to about 0.03 electron. In our tests such counts followed large changes of a gradient, but not always those of about 10%.", "Where the asymmetry is near 1, Vzz's sign and axis say little.", "The remaining notes are on the crystal's structure and ground state.", "Its volume ends 8% smaller than in the measured structure from which it began. The calculation leaves out thermal and zero-point expansion.", "Another structure of this formula, one from the Materials Project in space group Pnma, made of separate C₂H₂ON₂ molecules, lies 335 meV per atom below the crystal."]}, "run_times": {"this_property": ["r²SCAN+rVV10 single point with electric field gradients (42 atoms, 100 k-points): 14 s on 16 vCPUs (AMD EPYC).", "r²SCAN+rVV10 single point (42 atoms, 100 k-points): 21 s on 16 vCPUs (AMD EPYC).", "Together these used 9.3 vCPU-minutes."]}}